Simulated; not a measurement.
{"formula": "Sc5Pb3", "space_group": "P6_3/mcm", "property": "Bader charges", "method": {"name": "r²SCAN, with Bader's analysis of the density", "program": "our DFT code", "known_error": "In our tests on over 100 crystals, our DFT code's and VASP's mean charges of an element differed by 0.01 e in the median, and by about 0.3 e at most, in perchlorates, where our DFT code's match a calculation with all the electrons."}, "notes": ["Sites are numbered by element in the order of the structure's list, and are given only where an element's atoms differ by 0.05 e or more.", "A Bader charge is not an oxidation state: in a salt it's usually smaller, and in an alloy it also counts how the atoms share the space.", "Our own script averages the atoms' charges, and gives any maximum of the density on a bond between two like atoms of a non-metal or metalloid to those atoms.", "Electrons between the atoms, as in an electride, count as an atom's unless the density has a maximum there.", "The values leave out spin–orbit coupling."], "caution": "The crystal's structure or ground state is in some doubt; see the notes after the results.", "structure": {"cell": {"a": 8.509, "c": 6.188}, "sites": [["Sc", "4d", "1/3", "2/3", 0], ["Sc", "6g", 0.2361, 0, 0.25], ["Pb", "6g", 0.6072, 0, 0.25]], "relaxed_in": "r²SCAN", "starting_structure": "a measured one from the Crystallography Open Database"}, "values": {"mean_charges_e": {"Sc": 1.3, "Pb": -2.16}, "charges_of_unlike_sites_e": {"Sc1": 1.38, "Sc2": 1.24}, "mean_basin_volumes_Å3": {"Sc": 15.0, "Pb": 39.7}}, "ground_state": {"method": "r²SCAN", "program": "our DFT code", "energy_above_hull_meV_per_atom": 0, "magnetic_order": "ferromagnetic", "kind_of_order_is_decided_in_this_method": false}, "notes_on_the_results": {"notes": ["The remaining notes are on the crystal's structure and ground state.", "The magnetic order is undecided, since the lowest states are too close to rank with confidence. DFT often gives a metal weak moments that the real one lacks, so this one's may not be real."]}, "run_times": {"this_property": ["Our DFT code, r²SCAN single point with Bader charges (16 atoms, 288 k-points, spin-polarised): 64 s on 16 vCPUs (AMD EPYC)."]}}